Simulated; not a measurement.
{"step": "As–H + HF → As–F + H₂, on a path that also includes another move of the atoms", "site": "a dangling bond on As, backed by two Ga and one Al", "place": "1.0 Å into the GaAs from interface 2, the lower As-terminated (001) face of GaAs under Al₂O₃", "stack": "Al₂O₃ on As-terminated GaAs(001)", "model": "The clean cell has 242 atoms and is 11.3 × 11.3 Å in the plane. It repeats 19 Å of GaAs and 12 Å of amorphous Al₂O₃, with no vacuum. The cell is a periodic stack of 19 Å of GaAs(001), at its own r²SCAN lattice in the plane, and 12 Å of amorphous Al₂O₃, of about 3.1 g/cm³. The channel's two faces have 12 As–Al and 4 As–H bonds, and 4 As–As between their own atoms. The film has just enough oxygen to close every shell. The learned potentials NEP89 and PET-MAD melted the film and cooled it over about 110 ps, with restraints that kept the faces' chosen bonds, the layers and a small dipole, and kept it from crystallising. It was chosen from several such quenches for a clean gap and a weak field in the channel, in r²SCAN. r²SCAN made and undid 24 defects in it, to let it settle, and relaxed its atoms and its period. A real interface has many local structures, and this is only one model. Its faces' As was allowed to bond to the film's metal but not to O, which sets a large dipole. Eight As atoms there are threefold. In HSE06 the film's bands, and probably its defects' levels with them, lie 1.0 eV lower against the channel than on a cation-terminated (001) face, and the barrier for electrons is 0.4 eV in place of 1.4. Measured barriers are nearer the latter.", "method": "Plane-wave PAW DFT in our DFT code, with waves that fade out about a cutoff of 510 eV and end at 561, the one k-point (¼, ¼, ¼) and 0.01 eV of Gaussian smearing. A model of springs sketched routes for this step, with its possible partners and the sides from which they meet. PET-MAD and another learned potential followed those, and proposed 6 routes. The meta-GGA r²SCAN took a single point at each one's top, and relaxed the ends of the lowest 5, with all atoms free in a fixed lattice. It ran a climbing-image nudged elastic band of five inner images on 2 of them, and the one with about the lowest top is given, with a preference for the named bonds and for low ends. The screened hybrid HSE06 then relaxed that route's ends and band again. The values in the double range-separated hybrid HISS are single points on HSE06's structures. The values in r²SCAN+rVV10 and the GGA RPBE are single points on r²SCAN's structures. The periodic images of each stage's fitted dipole are removed by this study's own model of layered dielectrics. Every functional's start, top and end were solved with a search for lower electronic states. This is one step at one site of one model, and another mechanism can be lower. The energies have no vibrations, tunnelling or temperature.", "known_errors": "Against 10 measured activation energies of H₂'s reaction with dangling bonds and of the H's loss, with zero-point terms, HSE06 was 0.35 eV off on average (16% of their size). That missed our marks, but beat predicting no change between like cases. The others' mean misses were: HISS 0.36 eV (17%), r²SCAN 0.39 eV (18%). At the Si and Ge of a channel, its barriers counted from H₂ in the gas were on average 0.33 eV too low (21%), and its energies to free an H atom 0.48 eV too high (18%). Some of the measured barriers count from H₂ dissolved in the oxide, which could move that first error by 0.1 eV (6%) either way. Those are all in Si, SiGe, SiC or SiO₂, and no other material's, passivant's or step's energy was checked. In 162 cases drawn at random, a wider search from another seed found a top over 0.1 eV lower in r²SCAN for 11, by up to 1.05 eV (65% of its barrier). In 124 cases, VASP's r²SCAN barrier on the same structures differed by 0.01 eV on average (0.9%). A site alone was relaxed once from the clean stack's structure, with no search for lower forms. ", "notes": ["In HSE06 and r²SCAN the program warned that an end may lie above its minimum, which would make the barrier from it too low.", "In HSE06 the top still has the start's bonds unstretched. They change between other images, where a top of their own wasn't climbed, and could be higher.", "In HSE06 the path passes a well of at least 1.69 eV, so it is more than one step, and only one of its tops was climbed.", "In HSE06 the path dips at least 1.69 eV under its end on that side of the top, so the barrier from that dip is higher.", "In r²SCAN the path passes a well of at least 1.21 eV, so it is more than one step, and only one of its tops was climbed.", "In r²SCAN the path dips at least 1.21 eV under its end on that side of the top, so the barrier from that dip is higher.", "In HSE06 and HISS the top has an electron in the stack's own bands, or on atoms further from the site. Its energy then may depend on this thin cell, so no barrier or reaction energy uses it.", "In r²SCAN, r²SCAN+rVV10 and RPBE the top is lower with more unpaired spins than the path had, and has that state's energy, without a relaxation of its own."], "conventions": "The reaction energy is the end's less the start's. Each is this route's own local minimum, with the reactants or the products side by side, and their lowest form can lie well under it. Atoms keep their numbers in the clean stack, but for added ones and the site's own H, which follow those, and z runs across the layers. Each near atom is given in one periodic image, so a bond may cross the cell's edge. An IAO charge is an atom's charge in our DFT code's intrinsic atomic orbitals.", "bonds_in_HSE06": {"broken": ["As3–Al184", "As3–H243", "F244–H245"], "formed": ["As3–F244", "Al184–F244", "H243–H245"]}, "reaction_energy_eV": {"HSE06": 0.01, "HISS": -0.07, "r²SCAN": -0.07, "r²SCAN+rVV10": -0.07, "RPBE": 0.01}, "paths": {"HSE06": {"distance_along_it_angstrom": [0.0, 2.86, 5.33, 7.99, 12.51, 15.68, 19.17], "uncorrected_energy_eV": [0.0, 1.52, 0.2, -1.46, -1.68, -0.84, 0.01], "lengths_angstrom": {"As3–Al184": [2.75, 2.68, 2.71, 2.8, 2.85, 2.91, 3.36], "As3–H243": [1.51, 1.53, 2.63, 3.14, 3.12, 3.62, 3.2], "As3–F244": [2.83, 3.19, 3.19, 3.62, 3.64, 3.17, 1.93], "Al184–F244": [3.87, 3.48, 3.28, 4.13, 3.11, 2.97, 1.86], "H243–H245": [4.13, 2.69, 0.8, 0.75, 0.75, 0.75, 0.76], "F244–H245": [0.94, 0.96, 1.37, 2.26, 4.39, 5.14, 3.65]}}, "r²SCAN": {"note": "These energies are of the electronic state that the band followed. With the atoms unmoved, the search for lower states lowered the top by 0.17 eV. Only the start, top and end were searched.", "distance_along_it_angstrom": [0.0, 2.78, 4.37, 7.26, 11.14, 14.16, 17.85], "uncorrected_energy_eV": [0.0, 1.43, 1.14, -1.22, -0.46, -1.29, -0.07], "lengths_angstrom": {"As3–Al184": [2.75, 2.86, 2.69, 2.8, 3.03, 2.89, 3.37], "As3–H243": [1.51, 1.53, 1.71, 3.32, 3.11, 3.68, 3.2], "As3–F244": [2.83, 3.07, 3.11, 2.94, 2.97, 3.41, 1.94], "Al184–F244": [3.85, 3.35, 3.65, 3.23, 2.69, 3.03, 1.86], "H243–H245": [4.13, 2.47, 1.79, 0.76, 0.75, 0.75, 0.76], "F244–H245": [0.95, 0.99, 0.95, 1.73, 3.27, 5.47, 3.64]}}}, "hydrogen's_vibrations_in_r²SCAN": {"moving_atoms_with_all_others_held": ["H243", "H245"], "harmonic_modes_per_cm": {"start": [381, 449, 591, 632, 2135, 3339], "top": [342, 503, 519, 775, 1987, 2486], "end": [239, 416, 515, 550, 704, 4104]}, "note": "The top's unstable mode needs atoms that are held here, so it isn't among these, and the top's zero-point term keeps a mode too many.", "zero_point_energy_to_add_eV": {"barrier": {"H": -0.057, "D": -0.04}, "reverse_barrier": {"H": 0.005, "D": 0.004}, "reaction_energy": {"H": -0.062, "D": -0.044}}}, "electrons_in_HSE06": {"gap of GaAs, eV": 1.25, "start": {"iao_charges": {"H243": 0.01, "As3": -0.08}}, "top": {"iao_charges": {"H243": -0.03, "F244": -0.43, "H245": 0.42, "As3": 0.02}, "hirshfeld_spins": {"As1": -0.15, "As6": 0.15, "Al211": -0.11, "Ga11": 0.11}}, "end": {"iao_charges": {"H243": 0.04, "F244": -0.46, "H245": 0.04, "As3": 0.24}, "localised orbitals over the valence edge of GaAs": [{"eV": 1.69, "spin": "both", "filling": 0.0, "largest_shares": {"As3": 0.19, "F244": 0.05, "As4": 0.05, "As5": 0.03}}]}}, "ends_in_HSE06": {"start": [{"atom": "H243", "bonds_angstrom": {"As3": 1.511}}, {"atom": "F244", "bonds_angstrom": {"H245": 0.943}}, {"atom": "H245", "bonds_angstrom": {"F244": 0.943}}, {"atom": "As3", "bonds_angstrom": {"H243": 1.511, "Ga11": 2.442, "Ga12": 2.492, "Al184": 2.75}, "bond_angles_degrees": [90.9, 92.4, 102.6, 103.1, 117.8, 135.7]}], "end": [{"atom": "H243", "bonds_angstrom": {"H245": 0.759}}, {"atom": "F244", "bonds_angstrom": {"Al184": 1.86, "As3": 1.928}, "bond_angles_degrees": [125.1]}, {"atom": "H245", "bonds_angstrom": {"H243": 0.759}}, {"atom": "As3", "bonds_angstrom": {"F244": 1.928, "Ga11": 2.441, "Ga12": 2.477}, "bond_angles_degrees": [98.6, 98.8, 106.2]}]}, "near_atoms_in_HSE06_angstrom": {"start": {"H245": [1.38, -0.43, 0.66], "F244": [1.2, 0.08, -0.11], "Ga11": [-1.97, 0.03, 1.55], "As3": [-1.04, -1.64, 0.03], "H243": [-2.1, -2.66, 0.4], "Al221": [1.07, 0.04, -2.83], "O208": [-0.86, -0.06, -2.9], "O116": [1.07, 1.78, -2.28], "O125": [1.01, -1.78, -2.52], "Al184": [-0.85, -1.94, -2.7], "Ga12": [0.64, -2.82, 1.45], "As4": [2.93, 2.2, 0.49], "O227": [2.97, 0.14, -2.36], "As20": [2.22, -1.26, 2.78], "Al224": [2.87, 1.88, -1.9], "Al154": [2.01, -3.18, -1.99], "Ga15": [3.95, 0.21, 1.64], "As24": [-3.5, -1.34, 2.88], "O215": [-2.69, -2.17, -2.99], "O196": [-0.84, -3.79, -2.48], "Al185": [4.21, -1.09, -1.89], "As2": [1.65, -4.51, 0.03], "As6": [-3.74, -4.59, -0.21], "As17": [-0.71, -4.2, 2.94], "O143": [3.77, -2.8, -2.21], "Ga16": [-4.76, -2.74, 1.15], "As7": [5.57, -0.69, 0.07], "Al180": [-2.69, -4.15, -2.57], "Ga9": [-2.18, -5.51, 1.37]}, "top, those over 0.1 Å from the start": {"H245": [0.0, 0.0, 0.0], "F244": [0.86, -0.06, -0.43], "Ga11": [-1.92, 0.04, 1.44], "As3": [-1.68, -1.98, -0.18], "H243": [-2.61], "Ga12": [1.08, -2.92, 1.78], "As20": [2.36, -1.17, 2.9], "As24": [-3.41, -1.26, 2.93], "O215": [-2.74, -2.17, -3.14], "O196": [-0.91, -3.83, -2.6], "As6": [-3.17, -4.02, -0.1], "As17": [-0.6, -4.16, 3.03], "Ga16": [-4.78, -2.62, 1.32], "Al180": [-2.76, -4.15, -2.73], "Ga9": [-1.92, -5.52, 1.39]}, "end, those over 0.1 Å from the start": {"H245": [2.31, -1.24], "F244": [-1.25, -1.76, -0.95], "Ga11": [-1.92, 0.16, 1.69], "As3": [-0.16, -0.78, 0.29], "H243": [2.89, -1.65, -0.11], "Ga12": [0.77, -2.7, 1.55], "As20": [2.32, -1.2, 2.88], "O215": [-2.71, -2.18, -3.11], "As6": [-3.64, -4.46, -0.21], "Ga16": [-4.67, -2.64, 1.12], "As7": [5.62, -0.59, 0.05], "Ga9": [-2.12, -5.43, 1.37]}}, "other_routes_in_r²SCAN": ["Its top lies 0.56 eV under the given one's, and in it As6–H245 also breaks and F244–H245 doesn't change as named.", "Its start relaxed to quite another structure."], "run_times": ["r²SCAN relaxation in our DFT code (242 atoms): 146 s on 16 vCPUs (AMD EPYC).", "r²SCAN single point with a search for lower states in our DFT code, 5 runs (242 to 244 atoms): 100 to 420 s each on 32 vCPUs (AMD EPYC, Intel Xeon).", "sketches of the reaction's routes from a model of springs: 4 s on 2 vCPUs (AMD EPYC).", "searches for saddles and their ends with a learned potential, and not DFT (244 atoms): 189 s on one shared H100.", "r²SCAN single point in our DFT code, 6 runs (244 atoms): 75 to 229 s each on 16 vCPUs (AMD EPYC, AMD EPYC 9755, Intel Xeon).", "r²SCAN relaxation of a reaction's end in our DFT code, 15 runs (242 to 244 atoms): 108 to 618 s each on 16 vCPUs (AMD EPYC, AMD EPYC 9755, Intel Xeon).", "search of the reaction's routes with the learned potential PET-MAD (244 atoms): 1,173 s on 16 vCPUs (AMD EPYC).", "r²SCAN elastic band in our DFT code, 2 runs (244 atoms): 1,800 to 5,822 s each on 32 vCPUs (AMD EPYC, Intel Xeon).", "HSE06 relaxation in our DFT code (242 atoms): 32 s on one H200.", "HSE06 single point with a search for lower states in our DFT code (242 atoms): 48 s on one H200.", "HSE06 relaxation of a reaction's end in our DFT code, 2 runs (244 atoms): 296 to 336 s each on 32 vCPUs (AMD EPYC).", "HSE06 elastic band in our DFT code (244 atoms): 462 s on one H100.", "HSE06 single point with a search for lower states in our DFT code, 4 runs (242 to 244 atoms): 47 to 80 s each on one H100.", "HSE06 relaxation of a reaction's end in our DFT code (242 atoms): 33 s on one H100.", "HISS single point with a search for lower states in our DFT code, 4 runs (242 to 244 atoms): 63 to 91 s each on one H100.", "HISS single point with a search for lower states in our DFT code (242 atoms): 74 s on one H200.", "RPBE single point with a search for lower states in our DFT code, 5 runs (242 to 244 atoms): 98 to 239 s each on 32 vCPUs (AMD EPYC, Intel Xeon).", "r²SCAN+rVV10 single point with a search for lower states in our DFT code, 5 runs (242 to 244 atoms): 104 to 262 s each on 32 vCPUs (AMD EPYC, AMD EPYC 9755).", "r²SCAN displacements of hydrogen in our DFT code, 3 runs (244 atoms): 468 to 1,248 s each on 16 vCPUs (AMD EPYC, Intel Xeon, Intel Xeon 6975P-C)."]}